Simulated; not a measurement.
{"formula": "Ca3InAs2N", "space_group": "Immm", "property": "Seebeck coefficient against doping and temperature", "of": {"carriers": "holes"}, "method": {"name": "Boltzmann equation at a constant relaxation time, on HSE06's bands with spin–orbit coupling, as our own script fitted them to its levels and r²SCAN's", "program": "The DFT code and BoltzTraP2 26.3.1", "known_error": "In our tests on five undoped semimetals at 300 K, it had the wrong sign in two, and missed the measured coefficients by 8 to 79 μV/K, while it gave another, Fe₂VAl, a false gap of about 1 eV. In later tests with the DFT code on ScAs and WSi₂, whose bands overlap by over 1 eV, it had the right signs, and missed their small coefficients by up to 7 μV/K. In our tests on 16 doped crystals with gaps under 1 eV in r²SCAN, it missed 66 measured coefficients by 20 μV/K in the median, and nine in ten by under 70."}, "notes": ["BoltzTraP2 interpolated the bands from 188 k-points that symmetry leaves distinct, and misses further points near the edges by about 2 meV.", "The undoped values hang on the gap, and the coefficient above all on the assumption that electrons and holes have the same relaxation time.", "Each mass is that of one parabolic band with as many holes and the same conductivity or Seebeck coefficient. Those are of the holes alone, and count the undoped crystal's own among them.", "The values without an axis are for grains of all orientations side by side.", "While one sign of carrier conducts, the coefficient depends on how the relaxation time changes with energy, and not on its length. The second set of values has scattering in proportion to the density of states, which in doped crystals missed measurements by more, nearly always falling short, and sometimes had the wrong sign.", "Doping only moves the Fermi level in the static crystal's bands, which is crude at 10²¹ per cm³. Phonon drag and polarons are left out, and whether the crystal can be so doped or so heated isn't calculated."], "caution": "Some of these results are doubtful; see the notes after them.", "structure": {"cell": {"a": 4.421, "b": 4.594, "c": 15.184}, "sites": [["Ca", "2a", 0, 0, 0], ["Ca", "4j", 0.5, 0, 0.335], ["In", "2c", 0.5, 0.5, 0], ["As", "4j", 0.5, 0, 0.1374], ["N", "2d", 0.5, 0, 0.5]], "relaxed_in": "r²SCAN", "starting_structure": "a calculated one from the Alexandria database"}, "values": {"net_doping_per_cm3": [1e+18, 1e+19, 1e+20, 1e+21], "seebeck_coefficient_microvolt_per_K": {"300 K": [-22, 165, 90, 40], "600 K": [-72, 62, 160, 75], "900 K": [-87, -32, 188, 106]}, "seebeck_coefficient_with_scattering_by_density_of_states_microvolt_per_K": {"300 K": [-108, -138, 25, 10], "600 K": [-61, -100, -68, 18], "900 K": [-52, -67, -115, 14]}, "seebeck_coefficient_by_axis_microvolt_per_K": {"a": {"300 K": [147, 193, 77, 40], "600 K": [76, 203, 154, 74], "900 K": [24, 111, 207, 103]}, "b": {"300 K": [-109, 105, 101, 52], "600 K": [-141, -73, 161, 92], "900 K": [-152, -132, 146, 129]}, "c": {"300 K": [-29, 162, 99, 33], "600 K": [-52, 77, 167, 64], "900 K": [-51, 6, 194, 93]}}, "conductivity_over_relaxation_time_1e18_per_ohm_m_s": {"300 K": [0.34, 0.66, 4.3, 32], "600 K": [1.2, 1.0, 4.2, 31], "900 K": [2.5, 2.2, 4.1, 30]}, "conductivity_over_relaxation_time_by_axis_1e18_per_ohm_m_s": {"a": {"300 K": [0.23, 0.9, 5.9, 39], "600 K": [0.63, 0.92, 5.4, 38], "900 K": [1.4, 1.5, 5.0, 36]}, "b": {"300 K": [0.41, 0.4, 2.5, 22], "600 K": [1.7, 1.1, 2.5, 22], "900 K": [3.7, 2.9, 2.9, 22]}, "c": {"300 K": [0.38, 0.68, 4.7, 35], "600 K": [1.2, 1.1, 4.6, 34], "900 K": [2.3, 2.1, 4.5, 32]}}, "undoped_seebeck_coefficient_microvolt_per_K": {"300 K": -79, "600 K": -84, "900 K": -92}, "undoped_seebeck_coefficient_with_scattering_by_density_of_states_microvolt_per_K": {"300 K": -79, "600 K": -55, "900 K": -50}, "undoped_seebeck_coefficient_by_axis_microvolt_per_K": {"a": {"300 K": 46, "600 K": 51, "900 K": 13}, "b": {"300 K": -126, "600 K": -143, "900 K": -154}, "c": {"300 K": -76, "600 K": -64, "900 K": -57}}, "undoped_conductivity_over_relaxation_time_1e18_per_ohm_m_s": {"300 K": 0.41, "600 K": 1.2, "900 K": 2.5}, "undoped_conductivity_over_relaxation_time_by_axis_1e18_per_ohm_m_s": {"a": {"300 K": 0.21, "600 K": 0.62, "900 K": 1.4}, "b": {"300 K": 0.56, "600 K": 1.8, "900 K": 3.8}, "c": {"300 K": 0.47, "600 K": 1.2, "900 K": 2.3}}, "undoped_carriers_of_each_sign_per_cm3": {"300 K": 7.3e+17, "600 K": 3.6e+18, "900 K": 1.1e+19}, "fermi_level_below_the_valence_band_top_eV": {"300 K": [-0.04, 0.02, 0.13, 0.39], "600 K": [-0.09, -0.04, 0.1, 0.38], "900 K": [-0.14, -0.1, 0.06, 0.35]}, "conductivity_mass_in_electron_masses": {"300 K": [0.4, 0.46, 0.65, 0.88], "600 K": [0.58, 0.59, 0.69, 0.9], "900 K": [0.69, 0.7, 0.75, 0.94]}, "seebeck_mass_in_electron_masses": {"300 K": [0.4, 0.43, 0.68, 1.3], "600 K": [0.6, 0.62, 0.77, 1.3], "900 K": [0.79, 0.8, 0.89, 1.3]}, "highest_power_factor_over_relaxation_time_1e10_W_per_m_K2_s": {"300 K": 5.1, "600 K": 17, "900 K": 34}, "doping_at_that_power_factor_per_cm3": {"300 K": 1e+21, "600 K": 1e+21, "900 K": 1e+21}, "seebeck_coefficient_at_that_power_factor_microvolt_per_K": {"300 K": 40, "600 K": 75, "900 K": 106}, "with_a_coefficient_of_at_least_100_microvolt_per_K": {"highest_power_factor_over_relaxation_time_1e10_W_per_m_K2_s": {"300 K": 3.2, "600 K": 15}, "doping_at_that_power_factor_per_cm3": {"300 K": 7e+19, "600 K": 4e+20}, "seebeck_coefficient_at_that_power_factor_microvolt_per_K": {"300 K": 100, "600 K": 101}}, "gap_of_these_bands_eV": 0.02}, "ground_state": {"method": "r²SCAN", "program": "dft", "energy_above_hull_meV_per_atom": 43, "magnetic_order": "none"}, "notes_on_the_results": {"notes": ["The bands are r²SCAN's, corrected by a fit to HSE06's own levels at 92 k-points. Near the edges the fit misses a point that is left out of it by about 20 meV, on average.", "The bands have a gap of 0.02 eV, against a gap of 0.01 eV in r²SCAN with spin–orbit coupling. A narrow gap or an overlap can change much with the method, and these results with it. HSE06 was made self-consistent on a thin k-mesh, which can widen a narrow gap by about 0.05 eV.", "Within 0.3 eV of their top, the valence bands have maxima at a point near k = (0, 0.02, 0) (2 valleys) and at Γ (one valley, 0.13 eV lower). Here k is in the reciprocal axes of the conventional cell. Near the valence band's top the fit misses one of HSE06's own levels by 26 meV, so a valley there may be only the fit's, and the holes' masses and coefficients may be well off. Valleys with a barrier of under 15 meV between them count as one.", "If the real crystal has a gap, even HSE06 may leave it too narrow or closed, since the structure was relaxed without one, which can move the bonds that set it.", "The undoped crystal's own electrons and holes change the coefficient by 10 μV/K or more up to 10¹⁹ per cm³ at 300 K, up to 10¹⁹ at 600 K and up to 10²⁰ at 900 K, and the second set's often at heavier doping and lower temperature too. Those values, of which some even have their sign reversed, hang on the gap, and on giving electrons and holes the same relaxation time.", "The highest power factor is sought among the dopings of 10¹⁷ to 10²¹ per cm³ that give the coefficient the carriers' own sign, and leave the Fermi level within 0.5 eV of the gap. At 300, 600 and 900 K it is still rising at one of those limits. At 300 and 600 K its coefficient is under 100 μV/K in size, so the carriers' own conduction of heat would leave a poor thermoelectric.", "The remaining notes are on the crystal's structure and ground state.", "The ground state's bands, in r²SCAN, touch or overlap only slightly, and that functional can close a real gap."]}, "run_times": {"this_property": ["r²SCAN+SOC single point with band energies, 7 runs (7 atoms, 336 k-points): from 7 s (bands at 14 k-points) to 41 s (bands at 74 k-points) on 16 vCPUs, summing to 2.8 min.", "Gaussian-process model of a hybrid's correction to the bands, 5 runs: 1 to 2 s each on 4 vCPUs (AMD EPYC), summing to 9 s.", "HSE06+SOC single point with band energies, 4 runs (7 atoms, 32 k-points, light settings): from 32 s (bands at 24 k-points) to 2.5 min (bands at 19 k-points) on 16 vCPUs, summing to 5.5 min.", "BoltzTraP2, band interpolation and Boltzmann transport (7 atoms, 6 bands, 188 irreducible k-points): 15 s on 4 vCPUs (AMD EPYC).", "BoltzTraP2, band interpolation and search for valleys (7 atoms, 6 bands, 188 irreducible k-points): 13 s on 4 vCPUs (AMD EPYC).", "Together these used 2.2 vCPU-hours."]}}